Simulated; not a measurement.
{"formula": "Bi2O2S", "space_group": "Pnnm", "property": "core-level shift in X-ray photoemission", "of": {"line": "O 1s", "reference": "IrO₂, in space group 136"}, "method": {"name": "r²SCAN without spin–orbit coupling, with a core electron taken out of one atom in a supercell of 80 atoms, and the valence electrons relaxed (ΔSCF). Our own script subtracts the reference crystal's result", "program": "VASP 6.6.1, with our DFT code and pydefect 0.10.1 for a charged supercell's images", "known_error": "In our tests on 16 lines of oxides with a gap, 11 shifts were 0.4 to 1.5 eV above the measured ones, by 1.1 on average, and the others, which were Ti's and those of the narrow-gap Bi₂O₂Se, were up to 0.8 below them."}, "notes": ["The hole leaves the supercell charged. The screening part includes a correction of +0.20 eV for its periodic images, with the electrons' permittivity of 8.4 to 10.1 that our DFT code gives in r²SCAN.", "Counted from the valence band's top, as the known error's measurements of such crystals are too, a shift tells as much of that top as of the atom's charge. Counted from the Fermi level, as most spectra are, the line would lie higher by up to that top's real distance from the conduction band. The top is r²SCAN's, whose error differs between kinds of state, so a small shift between two crystals with unlike tops may be the functional's.", "A positive shift is a higher binding energy than the reference's. The initial-state part is from the level's depth in the ground state, and the screening part is positive where the hole is screened less well than in the reference. Satellites, vibrations and surfaces are left out.", "The level's depth is from the crystal's own cell, and the screening part from two runs of the supercell with the same settings, with the hole and without. There the hole's atom is a species of its own, and the others may have softer PAW files.", "The reference was calculated at its measured structure.", "The remaining notes are on the crystal's structure and ground state.", "Without spin–orbit coupling, the gap in r²SCAN of a compound of Pb, Bi or Po can be far wider than the real one, as it is in PbTe and Bi₂Te₃.", "With spin–orbit coupling a gap in r²SCAN is usually too narrow, so it needn't be nearer the real one than the gap without."], "values": {"binding_energy_from_the_valence_band_top_eV": 528.66, "binding_energy_shift_eV": -1.34, "initial_state_part_eV": -1.82, "screening_part_eV": 0.48, "counted_from": "the valence band's top", "reference_counted_from": "the Fermi level"}, "structure": {"cell": {"a": 3.92, "b": 11.964, "c": 3.849}, "sites": [["Bi", "4g", 0.1111, 0.3556, 0], ["O", "4g", 0.4232, 0.7486, 0], ["S", "2a", 0, 0, 0]], "relaxed_in": "r²SCAN", "starting_structure": "a calculated one from the Materials Project"}, "ground_state": {"method": "r²SCAN", "program": "our DFT code", "energy_above_hull_meV_per_atom": 0, "magnetic_order": "none"}, "run_times": {"this_property": ["Our DFT code, r²SCAN DFPT permittivity and Born charges with their ground state (10 atoms, 96 k-points, 96-point k-mesh for the density and further k-points of its own for the field's response): 24 s on 16 vCPUs (AMD EPYC).", "pydefect, image-charge correction: 2 s on 4 vCPUs (AMD EPYC).", "Its runs, timed or not, include those on its reference."]}}